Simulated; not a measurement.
{"formula": "MgFePd2", "space_group": "P4/mmm", "property": "magnetic ground state among collinear orders", "method": {"name": "r²SCAN", "program": "dft", "known_error": "On metals of V to Ni other than oxides and halides in our tests, it told rightly whether a magnet has a net moment or is an antiferromagnet in 82 of 96, made strong magnets' net moments 14% too large on average, and gave moments to 13 of 22 that have no magnetic order. Its competing phases and elements may have used any of our builds. Put on one zero, their energies agreed within 0.13 meV per atom in nine of ten, but about one magnetic run in fifty ended in another state."}, "notes": ["The moments are spins alone, and a site's is that within a sphere whose radius is about 0.4 of its atom's shortest bond.", "r²SCAN puts the magnetic metals Cr, Fe and Co too low in energy beside many of their compounds, so one that has been made can seem unstable, most of all where that element is among its competing phases.", "Plain r²SCAN's moments in the antiferromagnetic metals that we tested were about right where the measured ones are large, but 1 to 2 μB too high where those are about 2 μB or less. Plain r²SCAN also gives moments, small or large, to many metals that have no magnetic order."], "caution": "Some of these results are doubtful; see the notes after them.", "values": {"magnetic_order": "antiferromagnetic", "kind_of_order_is_decided_in_this_method": false, "net_moment_μB_per_formula_unit": 0.0, "site_moments_μB": {"Fe": [3.4, -3.4], "Pd": [0.21, -0.21]}, "list_of_orders": [{"order": "parallel spins", "energy_meV_per_magnetic_atom": 0}, {"order": "the ground state's order (spins opposed in none of the Fe–Fe pairs at 2.96 Å, none at 4.19 Å and all at 6.79 Å)", "energy_meV_per_magnetic_atom": 3.6}, {"order": "spins opposed in 1/4 of the Fe–Fe pairs at 2.96 Å, half at 4.19 Å and all at 6.79 Å", "energy_meV_per_magnetic_atom": 39}, {"order": "spins opposed in half of the Fe–Fe pairs at 2.96 Å, all at 4.19 Å and all at 6.79 Å", "energy_meV_per_magnetic_atom": 40}, {"order": "spins opposed in all of the Fe–Fe pairs at 2.96 Å, none at 4.19 Å and all at 6.79 Å", "energy_meV_per_magnetic_atom": 67}]}, "structure": {"cell": {"a": 2.965, "c": 6.784}, "sites": [["Mg", "1a", 0, 0, 0], ["Fe", "1b", 0, 0, 0.5], ["Pd", "2h", 0.5, 0.5, 0.2678]], "relaxed_in": "r²SCAN", "starting_structure": "a calculated one from the Alexandria database"}, "ground_state": {"method": "r²SCAN", "program": "dft", "energy_above_hull_meV_per_atom": 65}, "notes_on_the_results": {"notes": ["By their coarse meshes of k-points, the list's energies can be several meV off.", "The magnetic order is undecided, since the lowest states are too close to rank with confidence. One of them has a net moment of 3.7 μB per formula unit, and the values are for another. Spins are parallel out to 6.63 Å, and opposed in all of the Fe–Fe pairs at 6.78 Å and in all at 7.40 Å. The spins form alternating (001) layers, 6.8 Å apart.", "This is the lowest state found from nine collinear starts. The list's distances and energies, per Fe, are from rougher runs with fewer k-points, on the structure relaxed from parallel spins. With the two compared states relaxed and with the full k-points, this state lies 3.1 meV per Fe below parallel spins. The list leaves out further states, from +69 up."]}}